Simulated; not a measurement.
{"formula": "CoAl2Si2", "space_group": "C2/m", "property": "surface energy and work function", "of": {"face": "(0 0 1)", "termination": "Si, with Al at 0.57 Å beneath it as cut"}, "method": {"name": "r²SCAN on a slab", "program": "dft", "known_error": "In our r²SCAN tests, work functions were 0.2 eV too low on average and up to 0.7 (37 faces of 16 crystals), and five elements' mean surface energies within 21% of measurement; compounds' are untested."}, "notes": ["The surface stress is rough: in our test on one face of a metal, it went from 0.8 to 1.9 N/m with the mesh and the thickness.", "The slab is bare and stoichiometric. A learned potential (PET-OMat) chose its cut and starting positions, from which r²SCAN relaxed it. A reconstruction may have been missed, and no other thickness was tried.", "The remaining notes are on the crystal's structure and ground state.", "r²SCAN puts the magnetic metals Cr, Fe and Co too low in energy beside many of their compounds, so one that has been made can seem unstable, most of all where that element is among its competing phases."], "structure": {"cell": {"a": 8.423, "b": 3.675, "c": 9.063, "beta": 96.22}, "sites": [["Co", "4i", 0.1916, 0, 0.3148], ["Al", "4i", 0.0963, 0, 0.6924], ["Al", "4i", 0.4111, 0, 0.8432], ["Si", "4i", 0.2944, 0, 0.0931], ["Si", "4i", 0.3617, 0, 0.5362]], "relaxed_in": "r²SCAN", "starting_structure": "a calculated one from the Alexandria database", "slab": {"atoms": 20, "thickness_A": 18.0, "surface_cell": {"a": 3.68, "b": 4.59, "gamma": 113.6}}}, "values": {"surface_energy_J_per_m2": 0.76, "work_function_eV": 5.11, "tensile_surface_stress_averaged_over_directions_N_per_m": 3.7, "outer_atoms_move_out_from_slab_middle_A": {"Si": 0.06}}, "ground_state": {"method": "r²SCAN", "program": "dft", "energy_above_hull_meV_per_atom": 75, "magnetic_order": "none"}, "notes_on_the_results": {"notes": ["The cut breaks 12.9 Al–Si (2.56 Å) and 12.9 Si–Si (2.55 Å) bonds per nm², besides 6.5 Al–Al (3.07 Å) contacts, for the two new faces together."]}, "run_times": {"this_property": ["The learned potential PET-OMat, first guess at the structure, which DFT may not use (10 atoms): 12 s on 4 vCPUs (AMD EPYC).", "The learned potential PET-OMat, screening and relaxations of candidate slabs, 3 runs (at most 112 atoms): from 33 s (1 face) to 3.2 min (14 faces) on 16 vCPUs, summing to 5.3 min.", "r²SCAN relaxation in a fixed cell, 3 runs (cell with vacuum): from 15 s (20 atoms, 100 k-points, 5 steps) to 59 s (60 atoms, 20 k-points, 6 steps) on 16 vCPUs, summing to 1.9 min.", "r²SCAN single point, 2 runs: 40 s (10 atoms, 1,800 k-points) and 85 s (20 atoms, 225 k-points, cell with vacuum) on 4 vCPUs (Intel Xeon).", "r²SCAN single point, 4 runs: from 11 s (10 atoms, 1,440 k-points) to 50 s (60 atoms, 42 k-points, cell with vacuum) on 16 vCPUs, summing to 2.5 min.", "Together these used 2.7 vCPU-hours.", "These runs were for 3 cuts of its faces together."]}}